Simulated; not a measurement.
{"formula": "Mg3Pt12Bi", "space_group": "P4/mmm", "property": "electric field gradients and quadrupole couplings", "method": {"name": "r²SCAN", "program": "dft", "known_error": "These runs use's own PAW data, which differ from the ground state's."}, "notes": ["Spin–orbit coupling is left out, which can move the gradients at and beside Pt and Bi. In our tests it moved some heavy elements' by next to nothing, and Bi's in Bi₂Se₃ by over half."], "structure": {"cell": {"a": 3.963, "c": 16.047}, "sites": [["Mg", "1a", 0, 0, 0], ["Mg", "2g", 0, 0, 0.2408], ["Pt", "1c", 0.5, 0.5, 0], ["Pt", "1d", 0.5, 0.5, 0.5], ["Pt", "2h", 0.5, 0.5, 0.2427], ["Pt", "4i", 0, 0.5, 0.121], ["Pt", "4i", 0, 0.5, 0.3627], ["Bi", "1b", 0, 0, 0.5]], "relaxed_in": "r²SCAN", "starting_structure": "a calculated one from the Alexandria database"}, "values": {"sites": {"Mg1": {"Vzz_1e21_V_per_m2": -0.07, "asymmetry": 0.0, "isotope": "25Mg", "quadrupole_coupling_size_MHz": 0.354, "highest_NQR_line_MHz": 0.106}, "Mg2": {"Vzz_1e21_V_per_m2": -0.09, "asymmetry": 0.0, "isotope": "25Mg", "quadrupole_coupling_size_MHz": 0.433, "highest_NQR_line_MHz": 0.13}, "Pt1": {"Vzz_1e21_V_per_m2": -7.19, "asymmetry": 0.0}, "Pt2": {"Vzz_1e21_V_per_m2": -20.0, "asymmetry": 0.0}, "Pt3": {"Vzz_1e21_V_per_m2": -6.22, "asymmetry": 0.0}, "Pt4": {"Vzz_1e21_V_per_m2": -6.74, "asymmetry": 0.49}, "Pt5": {"Vzz_1e21_V_per_m2": -12.7, "asymmetry": 0.34}, "Bi": {"Vzz_1e21_V_per_m2": 20.0, "asymmetry": 0.0, "Vzz_axis": "along c", "isotope": "209Bi", "quadrupole_coupling_size_MHz": 204, "highest_NQR_line_MHz": 34.0}}}, "ground_state": {"method": "r²SCAN", "program": "dft", "energy_above_hull_meV_per_atom": 24, "magnetic_order": "none"}, "notes_on_the_results": {"notes": ["The gradients are for atoms at rest. Vzz is the tensor's principal value of largest size. A coupling is the size of eQVzz/h, for the isotope's tabulated quadrupole moment Q (Stone, IAEA, INDC(NDS)-0833, 2021, and for Bi arXiv:2503.19488). A site's number counts its element's sites in the structure's order.", "By Löwdin's projections in the DFT code, Bi's p orbital along the axis of Vzz holds 0.97 electrons, and the two across it 1.00 each on average. These counts move charge from anions to cations, so they compare only between sites with like neighbours, and to about 0.03 electron. In our tests an imbalance of under 0.2 electron followed the gradient poorly.", "The gradient at Pt1, Pt2, Pt3, Pt4 and Pt5 is what is left of large parts that cancel.", "At Mg1, Mg2, Pt1, Pt2, Pt3, Pt4 and Pt5, a coarser mesh of k-points may change the gradient by up to a quarter, or by 0.04 × 10²¹ V/m² where it is small.", "We haven't compared a gradient at Pt1, Pt2, Pt3, Pt4 and Pt5 with measurement, so the known error doesn't cover it."]}, "run_times": {"this_property": ["r²SCAN single point with electric field gradients (16 atoms, 768 k-points): 2.4 min on 4 vCPUs (Intel Xeon).", "r²SCAN single point with electric field gradients on a coarser k-mesh as a check (16 atoms, 507 k-points): 94 s on 4 vCPUs (Intel Xeon).", "r²SCAN single point (16 atoms, 864 k-points): 24 s on 16 vCPUs (AMD EPYC).", "Together these used 22 vCPU-minutes."]}}